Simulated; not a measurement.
{"formula": "FeC4O2N2H9S", "space_group": "C2/m", "property": "a calculation that gave no result", "of": {"calculation": "a calculation of field gradients", "settings": {"element": "N", "spin_orbit": false}}, "method": {"name": "a calculation of field gradients, for the crystal as relaxed in r²SCAN+rVV10", "program": "dft"}, "notes": ["The remaining notes are on the crystal's structure and ground state.", "Without a U, the gap in r²SCAN+rVV10 of a compound with moments on an open d shell can be several times too narrow.", "r²SCAN+rVV10 can choose the wrong magnetic order, or give one to a crystal that really has none."], "structure": {"cell": {"a": 11.599, "b": 12.212, "c": 5.632, "beta": 109.18}, "sites": [["N", "8j", 0.069, 0.1779, 0.2556], ["H", "4i", 0.3888, 0, 0.5214], ["H", "8j", 0.0569, 0.3955, 0.8102], ["H", "8j", 0.1575, 0.3947, 0.1247], ["H", "8j", 0.196, 0.3232, 0.8869], ["H", "8j", 0.2499, 0.4276, 0.5498], ["Fe", "4g", 0, 0.1084, 0], ["C", "4i", 0.2874, 0, 0.131], ["C", "4i", 0.2926, 0, 0.4031], ["C", "8j", 0.1529, 0.3969, 0.9284], ["O", "8j", 0.1111, 0.2417, 0.4148], ["S", "4i", 0.1288, 0, 0.8984]], "relaxed_in": "r²SCAN+rVV10", "starting_structure": "a measured one from the Crystallography Open Database"}, "ground_state": {"method": "r²SCAN+rVV10", "program": "dft", "energy_above_hull_meV_per_atom": 332, "magnetic_order": "antiferromagnetic"}, "notes_on_the_results": {"notes": ["The electrons settled in another state when they were calculated again.", "The remaining notes are on the crystal's structure and ground state.", "Its volume ends 6% smaller than in the measured structure from which it began. The calculation leaves out thermal and zero-point expansion."]}, "run_times": {"this_calculation": ["r²SCAN+rVV10 single point with electric field gradients, 3 runs (38 atoms, 105 k-points, spin-polarised): 2.1 to 2.6 min each on 16 vCPUs, summing to 7.2 min."]}}